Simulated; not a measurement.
{"formula": "MnC6N2H4Br2", "space_group": "P2_1", "property": "electronic permittivity and Born charges", "method": {"name": "HSE06 perturbation theory, with the ions held, on the structure from r²SCAN+rVV10, in its magnetic order and averaged over that order's domains", "program": "dft", "known_error": "In our tests of HSE06 on 15 magnetic insulators, beside four in which it gave no value or didn't finish, the electronic permittivity was typically 6% from the measured one, and no crystal's mean error was much over 10%, except in two compounds of Eu, whose values were 20 and 51% too high, but no tested crystal was molecular or hydrogen-bonded or was made of layers or chains."}, "notes": ["The indices and the reflectance, at normal incidence, hold well below the gap and above the vibrations, and the polarisability is by Clausius and Mossotti's relation. A single permittivity is a mean over directions, and the single index and the reflectance follow from the mean electronic permittivity. The principal indices are listed lowest first, and the birefringence is their spread.", "Tensors have x along a and y in the plane of a and b, and a Born tensor is that of the atom at its site's listed position, with a row for each direction of the field. An element's sites are numbered in the structure's order.", "The structure's stability wasn't tested in HSE06.", "The remaining notes are on the crystal's structure and ground state.", "Without a U, the gap in r²SCAN+rVV10 of a compound with moments on an open d shell can be several times too narrow.", "r²SCAN+rVV10 can choose the wrong magnetic order, or give one to a crystal that really has none."], "values": {"electronic_permittivity": 3.08, "refractive_index": 1.75, "principal_refractive_indices": [1.643, 1.763, 1.851], "birefringence": 0.208, "reflectance_below_the_gap": 0.075, "electronic_polarisability_Å3_per_formula_unit": 21.4, "electronic_permittivity_tensor": [[2.75, 0, -0.13], [0, 3.43, 0], [-0.13, 0, 3.06]], "born_charges_e": [{"site": "Mn", "mean": 2.43, "tensor": [[2.75, 0.07, -0.05], [0, 2.41, -0.14], [0.01, -0.09, 2.14]]}, {"site": "C1", "mean": -0.28, "tensor": [[0, 0.03, 0.11], [-0.05, -0.5, 0.2], [0.13, -0.08, -0.34]]}, {"site": "C2", "mean": 0.56, "tensor": [[0.27, -0.09, 0], [-0.13, 1.01, 0.53], [-0.01, 0.35, 0.39]]}, {"site": "C3", "mean": 0.27, "tensor": [[0.1, 0.02, -0.01], [0, 0.52, -0.07], [0, -0.21, 0.18]]}, {"site": "C4", "mean": 0.36, "tensor": [[0.13, 0.01, -0.08], [-0.18, 0.54, 0.28], [-0.1, -0.23, 0.42]]}, {"site": "C5", "mean": 0.21, "tensor": [[-0.02, 0.02, -0.06], [0.15, 0.31, -0.35], [-0.08, 0.05, 0.33]]}, {"site": "C6", "mean": -0.31, "tensor": [[-0.1, -0.04, -0.04], [0.11, -0.9, -0.11], [-0.05, 0.08, 0.07]]}, {"site": "N1", "mean": -0.81, "tensor": [[-0.52, 0.02, 0.08], [0.01, -1.0, -0.11], [0.11, -0.09, -0.9]]}, {"site": "N2", "mean": -0.75, "tensor": [[-0.48, 0.06, 0.03], [0.05, -1.12, -0.54], [0.01, -0.35, -0.65]]}, {"site": "H1", "mean": 0.17, "tensor": [[0.19, 0.07, -0.03], [0.07, 0.2, -0.09], [0, -0.08, 0.11]]}, {"site": "H2", "mean": 0.19, "tensor": [[0.19, 0.04, 0.03], [0.02, 0.16, 0], [0, 0.09, 0.23]]}, {"site": "H3", "mean": 0.23, "tensor": [[0.26, -0.07, -0.03], [-0.07, 0.28, 0.1], [-0.04, 0.16, 0.17]]}, {"site": "H4", "mean": 0.14, "tensor": [[0.18, 0.05, 0.01], [0.03, 0.17, -0.04], [0.04, -0.09, 0.08]]}, {"site": "Br1", "mean": -1.21, "tensor": [[-1.48, -0.04, 0], [-0.05, -1.08, 0.26], [0, 0.37, -1.07]]}, {"site": "Br2", "mean": -1.2, "tensor": [[-1.46, -0.01, 0.03], [0.01, -1.0, -0.28], [-0.01, -0.19, -1.15]]}]}, "structure": {"cell": {"a": 3.795, "b": 16.433, "c": 7.052, "beta": 96.02}, "sites": [["Mn", "2a", 0.0302, 0, 0.117], ["C", "2a", 0.012, 0.2368, 0.7314], ["C", "2a", 0.0002, 0.6656, 0.1563], ["C", "2a", 0.0488, 0.812, 0.1858], ["C", "2a", 0.0345, 0.3788, 0.5361], ["C", "2a", 0.0908, 0.2337, 0.5418], ["C", "2a", 0.0995, 0.3064, 0.4441], ["N", "2a", -0.035, 0.3817, 0.7187], ["N", "2a", 0.0077, 0.6091, 0.0598], ["H", "2a", 0.1096, 0.8164, 0.0393], ["H", "2a", 0.0422, 0.4366, 0.4628], ["H", "2a", 0.1435, 0.176, 0.4759], ["H", "2a", 0.1607, 0.3084, 0.2978], ["Br", "2a", 0.4326, 0.563, 0.6608], ["Br", "2a", 0.4851, 0.9389, 0.8885]], "relaxed_in": "r²SCAN+rVV10", "starting_structure": "a measured one from the Crystallography Open Database"}, "ground_state": {"method": "r²SCAN+rVV10", "program": "dft", "energy_above_hull_meV_per_atom": 248, "magnetic_order": "antiferromagnetic"}, "notes_on_the_results": {"notes": ["Light that passes straight through the layers has indices of 1.655 and 1.851, which differ by 0.196."]}, "run_times": {"this_property": ["HSE06 single point (60 atoms, 9 k-points, spin-polarised): 2.7 min on 16 vCPUs (Intel Xeon).", "HSE06 DFPT permittivity and Born charges with their ground state (60 atoms, 9 k-points, further k-points of its own for the field's response, spin-polarised): 48 min on 32 vCPUs (Intel Xeon).", "Together these used 27 vCPU-hours."]}}